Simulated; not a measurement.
{"step": "RhCp(CO)2* → RhCp(CO)* + CO*", "covered_by": "(Cp)*, 3 in the cell, or 1.9 a nm²", "abbreviations": {"Cp": "cyclopentadienyl, C5H5"}, "face": "Rh(111)", "about": "Part of a network of reactions for the thermal atomic layer deposition of Rh on itself. The slab was cut from the crystal at rev-vdW-DF2's lattice (a = 3.811 Å), and is 6.6 Å thick, with its lowest 50% of atoms held. In rev-vdW-DF2's tests of this slab with Cl, CO and an adatom, a finer k-mesh than the energies' moved an energy of adsorption by up to 0.01 eV (0.6%), a wider cell (where the site was the same) by 0.04 eV (2.1%), and more held layers by 0.06 eV (3.0%), where the percentages are of those energies' mean size. The clean slab has no moment in rev-vdW-DF2, but r²SCAN+rVV10 has a magnetic state that is 3 meV an atom lower, which isn't used.", "method": "Plane-wave PAW DFT in our DFT code. rev-vdW-DF2 made the structures and vibrations, from starts that learned potentials proposed, and r²SCAN+rVV10, optB88-vdW and RPBE are single points on those structures. optB88-vdW is close kin to rev-vdW-DF2, so their agreement shows little. RPBE has no dispersion, so it binds large fragments too weakly, to the slab and to each other. A star marks what is adsorbed. Energies are electronic, with no zero-point energy unless they say so. PET-MAD ran with D3 dispersion. The slab is Rh100, with its lowest 50 atoms held, in a cell of 1.57 nm² by 25 Å, with a dipole correction. Its k-mesh is 2×2 shifted for structures and 3×3 for energies, which are extrapolated from a Gaussian smearing of 0.2 eV. Each energy had a search for lower electronic states. rev-vdW-DF2's also tested for a magnet, and the other methods have spin only where it found one. In a bond or a structure the slab's atoms are marked (s) and the layer's (l), and z is from the slab's highest atom under the layer alone. Atoms count as bonded within 1.22 times the sum of their covalent radii plus 0.1 Å, and hollows of different stacking aren't told apart. Wavenumbers are with the slab held still, so by the reduced mass the stretch of a bond to one of its atoms is too low, by up to about half where that atom is much the lighter. The layer is held still too, so the stretch of a heavy atom's bond to one of its light atoms can be several times too low. The layer's copies are spectators, and whatever the equation names is added to them. Every structure has that same count, which stay whole on the slab but are arranged anew, and its energy is taken against the layer alone, as its own search arranged it, which needn't be the lowest way. What is added can squeeze the spectators into the rest of a small cell, which can cost more than on a wide face at this coverage. Only a metal atom that is added, bare or in a complex, may bond to spectators, and not if one of its ligands is their like. Any other bond to one counts as another species, and so as another step. Whether such a layer would form, or last at a process's temperature, isn't tested here. Each reactant and product is at its lowest found, in a cell of its own with the whole layer. But RhCp(CO)2* was sought by landing the free molecule, so a lower form may lie behind a barrier. A path may pass through such a form, and the values still count from the given one.", "the_layer_alone_in_rev-vdW-DF2": {"copies_by_their_bonds": {"C to 1 Rh (×5)": 3}}, "search": "The learned potential PET-MAD began 18 scans and 40 guesses with the bonds half made, tried tops in 64 further arrangements of the spectators, and refined the lowest. DFT tried 3 of its lowest paths, and a lower one may exist. Moves between sites, of the spectators too, are taken to be faster than the step.", "known_errors": ["Against 15 barriers of small molecules on Ru, Rh, Ir and NiAl, derived from measurements (three are those of functionals that match molecular beams, one of them RPBE), the mean absolute error was 0.41 eV (46% of the mean size) in rev-vdW-DF2, 0.50 (55%) in r²SCAN+rVV10, 0.35 (39%) in optB88-vdW and 0.16 (18%) in RPBE. On average rev-vdW-DF2 put the 7 from the gas 0.56 eV (77%) too low, the 5 splittings on the surface 0.29 eV (31%) too low and the 3 recombinations 0.28 eV (22%) too high. In rev-vdW-DF2, 29 differences between them of over 0.2 eV (0.87 on average) were 58% off, and 86% had the right sign. So rev-vdW-DF2 missed our pass mark (0.2 eV and 25%, with differences under 50% off and 85% right in sign). RPBE met it. Trends between faces are barely tested. No measured case had a halogen, a precursor or a large ligand, or was on Mo or a silicide.", "In all 26 whole reactions that were checked against tabulated enthalpies (of metal halides, carbonyls and RuO₄), all four methods put the way from the gaseous precursor to the film too far uphill, by a mean 1.6 to 1.9 eV a molecule (47% to 57% of the mean size). Their spread doesn't show this error, and how it's shared among the steps is unknown.", "That check is of clean faces. Among spectators only two values were checked, water's binding among O on Ru and CO's barrier to burning among O on Rh (with 0.44 of a layer, against the measured 0.5), and the mean absolute error was 0.18 eV (20% of the mean size) in rev-vdW-DF2, 0.33 (37%) in r²SCAN+rVV10, 0.18 (21%) in optB88-vdW and 0.27 (30%) in RPBE. These are too few for a pass.", "A lower arrangement may exist. A fragment that is no step's reactant has seldom had such a start.", "Of 161 random states and tops on covered faces, a search twice as long from another seed found one lower by over 0.1 eV for 29 (18%), by 1.12 eV at most, and only a higher one for 25. It found one for 1 of the 2 that had none.", "In 14 random cases with no spin in the narrower cells, VASP's r²SCAN+rVV10 gave the saddles' heights over their two ends within 0.008 eV of this program's on average (1.0% of their mean size), and 0.04 eV at worst."], "outcome": "The top is a saddle that was converged on DFT's forces, with a negative curvature along its mode. DFT relaxations from its two sides gave the structures before and after it. Those could stop at 0.05 eV/Å, so either may be a shelf and no true minimum.", "top_above_the_reactants_eV": {"covered": {"rev-vdW-DF2": 0.09, "r²SCAN+rVV10": 0.08, "optB88-vdW": 0.1, "RPBE": 0.07, "range": "0.03 eV, of values near zero (0.02 eV without RPBE)"}, "clean": {"rev-vdW-DF2": 0.05, "r²SCAN+rVV10": 0.04, "optB88-vdW": 0.05, "RPBE": 0.03}}, "top_above_the_free_molecule_eV": {"covered": {"rev-vdW-DF2": -3.07, "r²SCAN+rVV10": -3.58, "optB88-vdW": -3.13, "RPBE": -0.86, "range": "2.72 eV, 102% of their mean size (0.51 eV without RPBE)", "signs": "agree"}, "clean": {"rev-vdW-DF2": -3.12, "r²SCAN+rVV10": -3.6, "optB88-vdW": -3.13, "RPBE": -1.39}}, "rise_of_the_top_from_the_clean_face_eV": {"rev-vdW-DF2": 0.06, "r²SCAN+rVV10": 0.03, "optB88-vdW": -0.01, "RPBE": 0.52, "range": "0.53 eV, 342% of their mean size (0.07 eV without RPBE)", "signs": "too near zero to tell"}, "entrance": "PET-MAD pressed the molecule through the layer onto the slab and lifted it off in several ways, and DFT relaxed only the highest point of the lowest one or two, with the height of its centre held and springs that keep its bonds from stretching far, which can raise it. A point whose layer then moved by over 0.8 Å is passed over, so the easiest way in may be lower. It lay 3.6 Å from the slab, and at -0.29 eV against the free molecule in rev-vdW-DF2. So no clear barrier over the gas was seen, but the potential may hide one further in.", "rates": {"about": "By transition-state theory, at kT/h over the highest in free energy of the top and the two sides, with no tunnelling, diffusion or count of equivalent paths. Where two fragments meet, a constant is per site, and is to be multiplied by both coverages. The adsorbate's atoms vibrate harmonically on a rigid slab, with imaginary modes and those under 50 cm⁻¹ raised to that, which understates the entropy of what is loosely bound. They leave out the layer's own vibrations and the entropy of its arrangements. The products apart have no energy here, so no rise to them is counted.", "°C": [200, 300, 400], "forward": {"rev-vdW-DF2_zero_point_change_to_the_top_eV": -0.01, "rev-vdW-DF2_prefactor_over_the_top_at_300_°C_per_s": "6.2e+12", "log10_rate_constant_per_s": {"rev-vdW-DF2": [11.9, 12.1, 12.2], "r²SCAN+rVV10": [12.0, 12.2, 12.3], "optB88-vdW": [11.8, 12.0, 12.2], "RPBE": [12.1, 12.2, 12.3], "range": [0.3, 0.2, 0.1], "range_without_RPBE": [0.2, 0.2, 0.1]}}, "from_the_gas": {"about": "Of an ideal gas that is trapped at every collision, and then either leaves or takes this step, on 15 sites a nm². It assumes a free way to where the path begins, which may be a ready hole in the layer, so the real chance may be orders of magnitude lower.", "collisions_per_site_and_s_at_10_Pa": [5400.0, 4900.0, 4500.0], "log10_chance_per_collision_if_the_way_in_is_free": {"rev-vdW-DF2": [0.0, 0.0, 0.0], "r²SCAN+rVV10": [0.0, 0.0, 0.0], "optB88-vdW": [0.0, 0.0, 0.0], "RPBE": [0.0, 0.0, -0.1], "range": [0.0, 0.0, 0.1], "range_without_RPBE": [0.0, 0.0, 0.0]}}}, "in_rev-vdW-DF2": {"apart": {"RhCp(CO)2*": "Rh to 3 Rh; C to 1 Rh (×2)"}, "along_the_path": {"before": {"eV_against_the_top_on_the_structures_mesh": -0.1, "parting_Rh1–C12_Å": 2.07, "bonded": "Rh to 3 Rh; C to 1 Rh (×2)"}, "top": {"eV_against_the_top_on_the_structures_mesh": 0.0, "parting_Rh1–C12_Å": 2.58, "bonded": "Rh to 3 Rh; C to 1 Rh (×2)"}, "after": {"eV_against_the_top_on_the_structures_mesh": -0.61, "parting_Rh1–C12_Å": 3.6, "bonded": "Rh to 3 Rh; C to 3 Rh; C to 1 Rh"}}, "at_the_top": {"bonds_to_the_slab_Å": {"Rh1–Rh(s)": [2.59, 2.67, 2.8], "C12–Rh(s)": [1.84], "C14–Rh(s)": [1.94]}, "own_bonds_Å": {"Rh1–C2": 2.26, "Rh1–C4": 2.24, "C2–C4": 1.42, "Rh1–C6": 2.24, "C4–C6": 1.44, "Rh1–C8": 2.28, "C6–C8": 1.43, "Rh1–C10": 2.26, "C2–C10": 1.44, "C8–C10": 1.43, "C12–O13": 1.18, "Rh1–C14": 2.03, "C14–O15": 1.19}, "bader_charge_e": -0.31, "bader_charges_e": {"Rh1": 0.38, "C2": -0.07, "C4": -0.07, "C6": -0.09, "C8": -0.09, "C10": -0.09, "C12": 0.86, "O13": -1.15, "C14": 0.78, "O15": -1.14}, "work_function_eV": {"the_layer_alone": 4.02, "with_it": 4.0}, "wavenumbers_cm-1": "114i 48 50 62 71 75 102 122 144 228 263 279 301 307 388 395 426 461 504 541 549 750 781 798 801 807 864 885 986 997 1036 1039 1102 1244 1319 1330 1395 1411 1727 1855 3119 3135 3140 3150 3161", "to_the_nearest_spectators_Å": ["H7–H(l) 2.23", "O15–H(l) 2.59", "O13–H(l) 3.05"], "structure_Å": "Rh1 0.00 0.00 2.10; C2 0.22 -0.34 4.32; H3 -0.37 -1.08 4.85; C4 -0.13 1.01 4.08; H5 -1.05 1.50 4.40; C6 0.92 1.63 3.32; H7 0.95 2.66 2.98; C8 1.94 0.65 3.11; H9 2.86 0.81 2.55; C10 1.49 -0.57 3.69; H11 2.02 -1.53 3.67; C12 -0.28 -2.55 1.84; O13 -0.35 -3.14 2.85; C14 -2.01 0.18 1.88; O15 -2.91 0.18 2.66; Rh(s) -0.19 -1.95 0.10; Rh(s) -1.60 0.43 0.00; Rh(s) 1.17 0.41 -0.18; H(l) 0.90 4.85 2.53; H(l) -5.46 0.56 2.35; H(l) 1.62 -5.41 2.36"}}, "doubts": ["Some of these results are doubtful; see the notes after them."], "notes_on_the_results": {"doubts": ["On PET-MAD 7 of 64 starts of RhCp(CO)2* on the clean face broke up, so it may split as it lands. Its state is only the lowest that stayed whole."]}, "run_times": ["a search for a fragment's layers with the learned potential PET-MAD (160 atoms): 1,438 s on 16 vCPUs (AMD EPYC).", "anneals by molecular dynamics, and relaxations with a learned potential, and not DFT (130 atoms): 100 s on one shared H100.", "relaxations with a learned potential, and not DFT (130 atoms): 1 s on one shared H100.", "rev-vdW-DF2 relaxation of a slab in our DFT code, 4 runs (130 atoms): 118 to 147 s each on 16 vCPUs (AMD EPYC).", "rev-vdW-DF2 single point on a slab in our DFT code, with a search for lower electronic states, 3 runs (130 to 145 atoms): 117 to 988 s each on 16 vCPUs (AMD EPYC).", "a search for a fragment's poses with the learned potential PET-MAD (115 atoms): 945 s on 16 vCPUs (AMD EPYC).", "a search for a step's saddles with the learned potential PET-MAD, 2 runs (115 to 145 atoms): 1,396 to 2,205 s each on 16 vCPUs (AMD EPYC, Intel Xeon).", "a search for a fragment's poses among spectators with the learned potential PET-MAD (145 atoms): 1,419 s on 16 vCPUs (AMD EPYC).", "rev-vdW-DF2 search for a saddle and its ends in our DFT code, with the learned potential PET-MAD choosing the steps (145 atoms): 2,086 s on 16 vCPUs (Intel Xeon).", "r²SCAN+rVV10 single point on a slab in our DFT code, with a search for lower electronic states, 2 runs (130 to 145 atoms): 287 to 520 s each on 16 vCPUs (AMD EPYC).", "optB88-vdW single point on a slab in our DFT code, with a search for lower electronic states, 2 runs (130 to 145 atoms): 89 to 129 s each on 16 vCPUs (AMD EPYC).", "RPBE single point on a slab in our DFT code, with a search for lower electronic states, 2 runs (130 to 145 atoms): 79 to 134 s each on 16 vCPUs (AMD EPYC, Intel Xeon).", "rev-vdW-DF2 force constants of an adsorbate by finite differences in our DFT code, 3 runs (145 atoms): 1,546 to 3,112 s each on 16 vCPUs (Intel Xeon)."]}